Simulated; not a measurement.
{"formula": "LaAgSb2", "space_group": "P4/nmm", "property": "formation and cohesive energy", "units": {"formation energy": "eV per atom", "cohesive energy": "eV per atom"}, "notes": ["These energies are for 0 K, without zero-point motion, and without spin–orbit coupling unless their method names it.", "The starting structure is a calculated one from the Materials Project, with 8 atoms in the primitive cell.", "A method without structure_from relaxed the crystal itself. Its time sums all of its runs on this crystal, with any search of magnetic orders. A method with structure_from starts from that ground state, whose runs its time leaves out, and so does one with relaxed_again_from, which then relaxes the crystal by its own method. Runs on elements and free atoms, which many crystals share, are mostly left out too. Machines differ, so like runs' times can differ severalfold. K-points are counted before symmetry."], "calculated": {"the local density approximation": [{"method": "LDA", "program": "our DFT code", "notes": ["Its PAW files were made for PBE, and in tests two programs' LDA formation energies typically differed by 0.01 eV per atom, and by 0.02 in oxides."], "values": {"formation energy": -0.779}, "vCPU_hours": 0.066, "longest_run": "Our DFT code, LDA single point with band energies (8 atoms, 256 k-points, bands at 115 k-points): 14 s on 4 vCPUs (AMD EPYC)"}], "GGAs": [{"method": "AM05", "program": "VASP 6.6.1", "values": {"formation energy": -0.767}}, {"method": "BLYP", "program": "our DFT code", "values": {"formation energy": -0.666}, "vCPU_hours": 0.18, "longest_run": "Our DFT code, BLYP single point with band energies (8 atoms, 196 k-points, bands at 63 k-points): 28 s on 4 vCPUs (Intel Xeon)"}, {"method": "PBE", "program": "our DFT code", "values": {"formation energy": -0.746}, "vCPU_hours": 0.077, "longest_run": "Our DFT code, PBE single point with band energies (8 atoms, 200 k-points, bands at 121 k-points): 13 s on 4 vCPUs (AMD EPYC)"}, {"method": "PBEsol", "program": "our DFT code", "values": {"formation energy": -0.775}, "vCPU_hours": 0.1, "longest_run": "Our DFT code, PBEsol single point with band energies (8 atoms, 256 k-points, bands at 121 k-points): 48 s on 4 vCPUs (Intel Xeon)"}, {"method": "revPBE", "program": "our DFT code", "values": {"formation energy": -0.735}, "vCPU_hours": 0.15, "longest_run": "Our DFT code, revPBE single point (8 atoms, 144 k-points, spin-polarised, light settings): 20 s on 4 vCPUs (Intel Xeon)"}, {"method": "RPBE", "program": "our DFT code", "values": {"formation energy": -0.732}, "vCPU_hours": 0.14, "longest_run": "Our DFT code, RPBE single point (8 atoms, 144 k-points, spin-polarised, light settings): 20 s on 4 vCPUs (Intel Xeon)"}], "GGAs with dispersion forces": [{"method": "BEEF-vdW", "program": "VASP 6.6.1", "values": {"formation energy": -0.717}}, {"method": "optB86b-vdW", "program": "VASP 6.6.1", "values": {"formation energy": -0.761}}, {"method": "optB88-vdW", "program": "VASP 6.6.1", "values": {"formation energy": -0.748}}, {"method": "PBE+D3", "program": "our DFT code", "values": {"formation energy": -0.777}, "vCPU_hours": 0.068, "longest_run": "Our DFT code, PBE+D3 single point with band energies (8 atoms, 256 k-points, bands at 121 k-points): 13 s on 4 vCPUs (AMD EPYC)"}, {"method": "rev-vdW-DF2", "program": "VASP 6.6.1", "values": {"formation energy": -0.755}}, {"method": "revPBE+D3", "program": "our DFT code", "values": {"formation energy": -0.783}, "vCPU_hours": 0.11, "longest_run": "Our DFT code, revPBE+D3 single point with band energies (8 atoms, 256 k-points, bands at 115 k-points): 46 s on 4 vCPUs (Intel Xeon)"}, {"method": "rVV10", "program": "VASP 6.6.1", "values": {"formation energy": -0.693}}, {"method": "vdW-DF-cx", "program": "VASP 6.6.1", "values": {"formation energy": -0.774}}, {"method": "vdW-DF2", "program": "VASP 6.6.1", "values": {"formation energy": -0.641}}, {"method": "vdW-DF3-opt2", "program": "VASP 6.6.1", "values": {"formation energy": -0.757}}], "meta-GGAs": [{"method": "LAK", "program": "VASP 6.6.1", "values": {"formation energy": -0.736}, "notes_on_the_results": {"notes": ["Its formation energy is from double hcp La (space group P6_3/mmc, antiferromagnetic in LAK, unlike the real metal), fcc Ag (space group Fm-3m) and rhombohedral Sb (space group R-3m)."]}}, {"method": "MS2", "program": "VASP 6.6.1", "values": {"formation energy": -0.799}}, {"method": "revTPSS", "program": "VASP 6.6.1", "notes": ["In our tests this functional took one or more elements, which it isn't run on, to energies that seem too low by over 0.1 eV per atom. A compound could do the same."], "values": {"formation energy": -0.812}}, {"method": "r²SCAN", "program": "our DFT code", "values": {"formation energy": -0.852, "cohesive energy": 3.82}, "vCPU_hours": 0.14, "longest_run": "Our DFT code, r²SCAN relaxation (8 atoms, 196 k-points, 5 steps): 13 s on 4 vCPUs (AMD EPYC)"}, {"method": "r²SCAN", "program": "VASP 6.6.1", "values": {"formation energy": -0.85, "cohesive energy": 3.82}}, {"method": "r²SCAN+D3", "program": "our DFT code", "values": {"formation energy": -0.864}, "vCPU_hours": 0.14, "longest_run": "Our DFT code, r²SCAN+D3 relaxation (8 atoms, 196 k-points, 6 steps): 14 s on 4 vCPUs (AMD EPYC)"}, {"method": "r²SCAN+D4", "program": "our DFT code", "values": {"formation energy": -0.859}, "vCPU_hours": 0.14, "longest_run": "Our DFT code, r²SCAN+D4 relaxation (8 atoms, 196 k-points, 5 steps): 15 s on 4 vCPUs (AMD EPYC)"}, {"method": "r²SCAN+rVV10", "program": "our DFT code", "values": {"formation energy": -0.86, "cohesive energy": 4.11}, "vCPU_hours": 0.24, "longest_run": "Our DFT code, r²SCAN+rVV10 single point (8 atoms, 144 k-points, spin-polarised, light settings): 16 s on 4 vCPUs (AMD EPYC)"}, {"method": "SCAN", "program": "VASP 6.6.1", "values": {"formation energy": -0.828}}, {"method": "r²SCAN+rVV10, corrected for spin–orbit coupling", "program": "our DFT code", "structure_from": "r²SCAN+rVV10", "spin_orbit_shift_from": {"formation energy": "r²SCAN+rVV10+SOC in our DFT code"}, "values": {"formation energy": -0.863}, "vCPU_hours": 0.11, "longest_run": "Our DFT code, r²SCAN+rVV10+SOC single point with density of states (8 atoms, 147 k-points, 1,176-point k-mesh for the density of states): 25 s on 16 vCPUs (AMD EPYC)"}, {"method": "r²SCAN, corrected for spin–orbit coupling", "program": "our DFT code", "structure_from": "r²SCAN", "spin_orbit_shift_from": {"formation energy": "r²SCAN+SOC in our DFT code"}, "values": {"formation energy": -0.855}, "vCPU_hours": 0.084, "longest_run": "Our DFT code, r²SCAN+SOC single point with density of states (8 atoms, 147 k-points, 1,176-point k-mesh for the density of states): 19 s on 16 vCPUs (AMD EPYC)"}], "hybrid functionals": [{"method": "HSE06", "program": "our DFT code", "values": {"formation energy": -0.881}, "vCPU_hours": 0.74, "longest_run": "Our DFT code, HSE06 relaxation (8 atoms, 64 k-points, 4 steps): 2.2 min on 16 vCPUs (AMD EPYC)"}, {"method": "HSE06+D3", "program": "our DFT code", "values": {"formation energy": -0.937}, "vCPU_hours": 0.77, "longest_run": "Our DFT code, HSE06+D3 relaxation (8 atoms, 64 k-points, 6 steps): 2.2 min on 16 vCPUs (AMD EPYC)"}, {"method": "HSEsol", "program": "our DFT code", "values": {"formation energy": -0.897}, "vCPU_hours": 0.77, "longest_run": "Our DFT code, HSEsol relaxation (8 atoms, 64 k-points, 6 steps): 2.5 min on 16 vCPUs (AMD EPYC)"}, {"method": "PBE0", "program": "our DFT code", "values": {"formation energy": -0.904}, "vCPU_hours": 0.7, "longest_run": "Our DFT code, PBE0 relaxation (8 atoms, 64 k-points, 4 steps): 2.2 min on 16 vCPUs (AMD EPYC)"}, {"method": "r²SCAN0", "program": "our DFT code", "values": {"formation energy": -0.973}, "vCPU_hours": 0.93, "longest_run": "Our DFT code, r²SCAN0 relaxation (8 atoms, 64 k-points, 4 steps): 3.1 min on 16 vCPUs (AMD EPYC)"}, {"method": "r²SCANh", "program": "our DFT code", "values": {"formation energy": -0.9}, "vCPU_hours": 1.4, "longest_run": "Our DFT code, r²SCANh relaxation (8 atoms, 64 k-points, 4 steps): 5.0 min on 16 vCPUs (AMD EPYC)"}, {"method": "HSE06, corrected for spin–orbit coupling", "program": "our DFT code", "structure_from": "HSE06", "spin_orbit_shift_from": {"formation energy": "r²SCAN+SOC in our DFT code"}, "values": {"formation energy": -0.883}, "vCPU_hours": 0.16, "longest_run": "Our DFT code, r²SCAN+SOC single point with density of states (8 atoms, 147 k-points, 1,176-point k-mesh for the density of states): 37 s on 16 vCPUs (Intel Xeon)"}]}, "without_a_value": [{"methods": ["B3LYP in our DFT code"], "why": "It ran, and gave no value of this that we count. Its report says: Elemental Sb couldn't be calculated in B3LYP, so there is no formation energy."}, {"methods": ["OFR2 in VASP"], "why": "Our set-up doesn't run it."}]}